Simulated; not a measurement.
{"series": "Ions by the loss of Cl from MCpCl(CO), in the gas", "what_changes": "the central atom, M", "about": "These values are gathered from the members' own records, and the series may have further members that aren't given here. A pair of members is compared in the methods that have both. The methods disagree on it if two put it in opposite orders, each by more than any stated margin, and it's otherwise too close to tell if one is within that margin. Signs are counted likewise. A percentage is null where the mean size is within the margin. Agreement between methods doesn't show that they're right.", "quantities": [{"quantity": "the threshold at 0 K of dissociative attachment, with the electron on what is lost, in eV", "methods_and_checks": ["A threshold is the least energy that an electron has to bring for the parts at rest, with no barrier or resonance calculated, and a negative one means that the step gives out energy. Single points in PySCF, in a triple-zeta basis with diffuse functions (quadruple zeta for CCSD(T)), on ωB97X-D3(BJ) structures, with a shared spin–orbit shift and, unless the value is vertical, zero-point energy. A member may never have been made. Each ion has the lowest form that any start reached. Other isomers weren't searched for, and may lie lower. Thresholds of attachment aren't checked against measurements."], "members": [{"member": "e⁻ + MoCpCl(CO) → MoCp(CO) + Cl⁻", "note": "The sextet of MoCp(CO) lies too close to its doublet to be sure of its spin. In the reference determinant of B2GP-PLYP-D3(BJ), MoCp(CO) is a mixture of spins (⟨S²⟩ is 0.91, against 0.75 for a pure doublet), which makes B2GP-PLYP-D3(BJ) less sure.", "ωB97M-V": 0.94, "PBE0-D3(BJ)": 0.97, "r²SCAN-D4": 1.07, "B2GP-PLYP-D3(BJ)": 0.92, "CCSD(T)": 0.94}, {"member": "e⁻ + FeCpCl(CO) → FeCp(CO) + Cl⁻", "note": "The quintet of FeCpCl(CO) lies too close to its triplet to be sure of its spin. In the reference determinant of B2GP-PLYP-D3(BJ), FeCp(CO) is a mixture of spins (⟨S²⟩ is 4.20, against 3.75 for a pure quartet), which makes B2GP-PLYP-D3(BJ) less sure.", "ωB97M-V": -0.14, "PBE0-D3(BJ)": -0.26, "r²SCAN-D4": -0.09, "B2GP-PLYP-D3(BJ)": 0.03}, {"member": "e⁻ + RuCpCl(CO) → RuCp(CO) + Cl⁻", "ωB97M-V": 0.46, "PBE0-D3(BJ)": 0.51, "r²SCAN-D4": 0.57, "B2GP-PLYP-D3(BJ)": 0.66}], "agreement": {"margin": 0.05, "all methods": {"on_each_member's_sign": {"agree": 2, "disagree": 0, "too_close_to_tell": 1}, "on_each_pair's_order": {"agree": 3, "disagree": 0}}, "PBE0-D3(BJ) against ωB97M-V": {"on_each_member's_sign": {"agree": 3, "disagree": 0}, "on_each_pair's_order": {"agree": 3, "disagree": 0}, "mean_difference": -0.0133, "mean_absolute_difference_as_percent_of_the_mean_size": 13.0, "mean_absolute_difference_in_changes_between_members_as_percent_of_their_mean_size": 15.7}, "r²SCAN-D4 against ωB97M-V": {"on_each_member's_sign": {"agree": 3, "disagree": 0}, "on_each_pair's_order": {"agree": 3, "disagree": 0}, "mean_difference": 0.0967, "mean_absolute_difference_as_percent_of_the_mean_size": 18.8, "mean_absolute_difference_in_changes_between_members_as_percent_of_their_mean_size": 7.4}, "B2GP-PLYP-D3(BJ) against ωB97M-V": {"on_each_member's_sign": {"agree": 2, "disagree": 0, "too_close_to_tell": 1}, "on_each_pair's_order": {"agree": 3, "disagree": 0}, "mean_difference": 0.117, "mean_absolute_difference_as_percent_of_the_mean_size": 25.3, "mean_absolute_difference_in_changes_between_members_as_percent_of_their_mean_size": 20.4}}}, {"quantity": "the threshold at 0 K of dissociative ionisation, in eV", "methods_and_checks": ["A threshold is the least energy that an electron has to bring for the parts at rest, with no barrier or resonance calculated, and a negative one means that the step gives out energy. Single points in PySCF, in a triple-zeta basis with diffuse functions (quadruple zeta for CCSD(T)), on ωB97X-D3(BJ) structures, with a shared spin–orbit shift and, unless the value is vertical, zero-point energy. A member may never have been made. Each ion has the lowest form that any start reached. Other isomers weren't searched for, and may lie lower. The check that follows covers only the members that are marked as within it. On 16 measured thresholds of dissociative ionisation (of halomethanes, three hydrides and three carbonyls), ωB97M-V is off by a mean of 0.25 eV (2.1%), which passes the limit of 3% that was set beforehand, as do its trends."], "members": [{"member": "e⁻ + MoCpCl(CO) → MoCp(CO)⁺ + Cl + 2 e⁻", "ωB97M-V": 10.89, "PBE0-D3(BJ)": 10.9, "r²SCAN-D4": 11.09, "B2GP-PLYP-D3(BJ)": 10.91, "CCSD(T)": 10.96}, {"member": "e⁻ + FeCpCl(CO) → FeCp(CO)⁺ + Cl + 2 e⁻", "note": "The methods disagree on the spin of FeCp(CO)⁺: the triplet is lower in r²SCAN-D4, by up to 0.03 eV. The relaxed FeCp(CO)⁺ is taken as the quintet in every method. The quintet of FeCpCl(CO) lies too close to its triplet to be sure of its spin.", "ωB97M-V": 10.39, "PBE0-D3(BJ)": 10.32, "r²SCAN-D4": 10.89, "B2GP-PLYP-D3(BJ)": 10.39}, {"member": "e⁻ + RuCpCl(CO) → RuCp(CO)⁺ + Cl + 2 e⁻", "ωB97M-V": 10.44, "PBE0-D3(BJ)": 10.53, "r²SCAN-D4": 10.73, "B2GP-PLYP-D3(BJ)": 10.53}], "agreement": {"margin": 0.05, "all methods": {"on_each_member's_sign": {"agree": 3, "disagree": 0}, "on_each_pair's_order": {"agree": 2, "disagree": 1}}, "PBE0-D3(BJ) against ωB97M-V": {"on_each_member's_sign": {"agree": 3, "disagree": 0}, "on_each_pair's_order": {"agree": 2, "disagree": 0, "too_close_to_tell": 1}, "mean_difference": 0.01, "mean_absolute_difference_as_percent_of_the_mean_size": 0.5, "mean_absolute_difference_in_changes_between_members_as_percent_of_their_mean_size": 32.0}, "r²SCAN-D4 against ωB97M-V": {"on_each_member's_sign": {"agree": 3, "disagree": 0}, "on_each_pair's_order": {"agree": 2, "disagree": 0, "too_close_to_tell": 1}, "mean_difference": 0.33, "mean_absolute_difference_as_percent_of_the_mean_size": 3.1, "mean_absolute_difference_in_changes_between_members_as_percent_of_their_mean_size": 60.0}, "B2GP-PLYP-D3(BJ) against ωB97M-V": {"on_each_member's_sign": {"agree": 3, "disagree": 0}, "on_each_pair's_order": {"agree": 2, "disagree": 0, "too_close_to_tell": 1}, "mean_difference": 0.0367, "mean_absolute_difference_as_percent_of_the_mean_size": 0.3, "mean_absolute_difference_in_changes_between_members_as_percent_of_their_mean_size": 18.0}}}, {"quantity": "the threshold at 0 K of dissociative attachment, with the electron on what remains, in eV", "methods_and_checks": ["A threshold is the least energy that an electron has to bring for the parts at rest, with no barrier or resonance calculated, and a negative one means that the step gives out energy. Single points in PySCF, in a triple-zeta basis with diffuse functions (quadruple zeta for CCSD(T)), on ωB97X-D3(BJ) structures, with a shared spin–orbit shift and, unless the value is vertical, zero-point energy. A member may never have been made. Each ion has the lowest form that any start reached. Other isomers weren't searched for, and may lie lower. Thresholds of attachment aren't checked against measurements."], "members": [{"member": "e⁻ + MoCpCl(CO) → MoCp(CO)⁻ + Cl", "note": "The methods disagree on the spin of MoCp(CO)⁻: the singlet is lower in B2GP-PLYP-D3(BJ), by up to 0.10 eV. The relaxed MoCp(CO)⁻ is taken as the quintet in every method. The triplet of MoCp(CO)⁻ lies too close to its quintet to be sure of its spin.", "ωB97M-V": 3.76, "PBE0-D3(BJ)": 3.72, "r²SCAN-D4": 3.73, "B2GP-PLYP-D3(BJ)": 3.78, "CCSD(T)": 3.67}, {"member": "e⁻ + FeCpCl(CO) → FeCp(CO)⁻ + Cl", "note": "The quintet of FeCpCl(CO) lies too close to its triplet to be sure of its spin. In ωB97M-V, FeCp(CO)⁻ is a mixture of spins (⟨S²⟩ is 2.39, against 2.00 for a pure triplet), and no energy is corrected for that.", "ωB97M-V": 2.9, "PBE0-D3(BJ)": 2.69, "r²SCAN-D4": 2.62, "B2GP-PLYP-D3(BJ)": 2.63}, {"member": "e⁻ + RuCpCl(CO) → RuCp(CO)⁻ + Cl", "ωB97M-V": 2.95, "PBE0-D3(BJ)": 2.83, "r²SCAN-D4": 2.8, "B2GP-PLYP-D3(BJ)": 2.77}], "agreement": {"margin": 0.05, "all methods": {"on_each_member's_sign": {"agree": 3, "disagree": 0}, "on_each_pair's_order": {"agree": 2, "disagree": 0, "too_close_to_tell": 1}}, "PBE0-D3(BJ) against ωB97M-V": {"on_each_member's_sign": {"agree": 3, "disagree": 0}, "on_each_pair's_order": {"agree": 2, "disagree": 0, "too_close_to_tell": 1}, "mean_difference": -0.123, "mean_absolute_difference_as_percent_of_the_mean_size": 3.9, "mean_absolute_difference_in_changes_between_members_as_percent_of_their_mean_size": 19.8}, "r²SCAN-D4 against ωB97M-V": {"on_each_member's_sign": {"agree": 3, "disagree": 0}, "on_each_pair's_order": {"agree": 2, "disagree": 0, "too_close_to_tell": 1}, "mean_difference": -0.153, "mean_absolute_difference_as_percent_of_the_mean_size": 4.8, "mean_absolute_difference_in_changes_between_members_as_percent_of_their_mean_size": 29.1}, "B2GP-PLYP-D3(BJ) against ωB97M-V": {"on_each_member's_sign": {"agree": 3, "disagree": 0}, "on_each_pair's_order": {"agree": 2, "disagree": 0, "too_close_to_tell": 1}, "mean_difference": -0.143, "mean_absolute_difference_as_percent_of_the_mean_size": 4.9, "mean_absolute_difference_in_changes_between_members_as_percent_of_their_mean_size": 33.7}}}]}